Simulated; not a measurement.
{"formula": "Li2NbF6", "space_group": "P-31m", "property": "refractive index and optical absorption", "method": {"name": "r²SCAN by independent particles, moved to HSE06's gap, without excitons, local fields, phonons or spin–orbit coupling", "program": "dft", "known_error": "We have no test on magnets, and in our tests on 54 other crystals with direct gaps over 1.2 eV, it missed the refractive index measured below the gap by 3% on average."}, "notes": ["The onsets share the error of HSE06's gap. In our one test on a magnet of a 4d or 5d metal HSE06's gap was about 2 eV wider than the measured one, and in 44 magnetic insulators of 3d metals it missed by 0.7 eV on average.", "The remaining notes are on the crystal's structure and ground state.", "r²SCAN can choose the wrong magnetic order, or give one to a crystal that really has none."], "caution": "Some of these results are doubtful; see the notes after them.", "values": {"refractive_index_at_long_wavelengths": 1.55, "electronic_permittivity": 2.39, "refractive_index_at_589_nm": 1.57, "refractive_index_at_589_nm_by_polarisation": {"across c": 1.57, "along c": 1.56}, "birefringence_at_long_wavelengths": 0.016, "birefringence_at_589_nm": 0.028, "abbe_number": null, "onset_of_direct_absorption_at_1_per_μm_eV": 2.37, "onset_above_band_gap_eV": 0.07, "onset_of_direct_absorption_at_10_per_μm_eV": 7.71, "direct_absorption_at_589_nm_per_μm": 0, "efficiency_of_an_ideal_solar_cell_0.5_μm_thick_by_direct_absorption_percent": 5.0}, "structure": {"cell": {"a": 4.914, "c": 4.628}, "sites": [["Li", "2c", "1/3", "2/3", 0], ["Nb", "1b", 0, 0, 0.5], ["F", "6k", 0.3251, 0, 0.2429]], "relaxed_in": "r²SCAN", "starting_structure": "a measured one from the Crystallography Open Database"}, "ground_state": {"method": "r²SCAN", "program": "dft", "energy_above_hull_meV_per_atom": 2, "magnetic_order": "antiferromagnetic", "kind_of_order_is_decided_in_this_method": false}, "notes_on_the_results": {"notes": ["Every transition is moved up by 1.56 eV, which makes the least direct gap 2.34 eV, as in HSE06. The band gap in HSE06 is 2.30 eV, and without phonons nothing is absorbed between the two.", "The transition across r²SCAN's least direct gap is forbidden or nearly so: its Kane energy 2|p|²/m is under 0.01 eV. No transition at that point up to 3.0 eV higher has a mean Kane energy of 1 eV.", "Some polarisation reaches 1 per μm at 2.34 eV, but from 3.96 to 7.63 eV none does, and only at 7.71 eV do they all. By axis, it is first reached at 2.36 eV across c and 7.63 eV along c. In between, the strongest absorption falls back to 0.00 per μm, at 3.24 eV.", "Up to 9 eV, the mean ε₂, smoothed, has a peak of 2.7 at 8.4 eV.", "The mean index doesn't rise from 656 nm to 486, where it is 1.56 and 1.53, so it has no Abbe number.", "Sunlight (AM1.5G) offers 9.0 mA/cm² above the band gap of 2.30 eV, of which a film 500 nm thick on a mirror, with no reflection at its front, absorbs 2.7. With only the radiative loss of a perfect absorber with that gap, a film's efficiency would be 5.0%. That is as uncertain as the absorption near the edge.", "The shift exceeds the gap that it corrects, so the strength of the absorption near the edge is uncertain. Where that absorption is strong, the index is uncertain too, even at long wavelengths. In a magnet one shift for all transitions is crude, and those within an ion's own shell, which colour many such crystals, are missing. Its magnetic order, with its orbitals, has less symmetry than the given structure, and so adds to any difference between polarisations. Domains, or warmth, would average that part out.", "The order of its spins splits polarisations that the given structure makes alike, so the spread of the onsets is unsure, and the birefringence may owe something to that order.", "A weaker band lies below the main absorption, and the onset at 1 per μm may be either's.", "The remaining notes are on the crystal's structure and ground state.", "The magnetic order is undecided, since the lowest states are too close to rank with confidence.", "In its magnetic order, a distortion strains the crystal by up to 1.5% and shifts atoms by up to 0.02 Å, which is averaged out in the structure that is given.", "Without a U, the gap in r²SCAN of a compound with moments on an open d shell can be several times too narrow."]}, "run_times": {"this_property": ["HSE06 single point with band energies (36 atoms, 18 k-points, bands at 6 k-points, spin-polarised): 70 s on 16 vCPUs (AMD EPYC).", "r²SCAN single point with independent-particle optics, 2 runs (36 atoms, 128 k-points, spin-polarised): 43 s (1 k-point for the optics, 64 empty bands) and 26 min (112 empty bands) on 16 vCPUs (AMD EPYC).", "Together these used 7.5 vCPU-hours."]}}